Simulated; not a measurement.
{"formula": "TiV5", "space_group": "C2/m", "property": "plasma frequency and Fermi velocity", "method": {"name": "r²SCAN", "program": "The DFT code and BoltzTraP2 26.3.1", "known_error": "In our tests on 28 metals, its plasma frequencies missed the measured ones by 13% in the median and were mostly too high, most of all in the magnets Fe and FeSn, at 1.7 and 2.6 times the measured."}, "notes": ["BoltzTraP2 interpolated the bands from 6860 irreducible k-points. The sums over the Fermi surface are at 300 K, without spin–orbit coupling. The plasma frequency is Drude's, unscreened. All electrons are taken to have one mean free path λ, which isn't calculated. Correlations that make electrons heavier are left out.", "These are the figures of the magnetic order that is given, and can change much with that order.", "The remaining notes are on the crystal's structure and ground state.", "r²SCAN can give a metal moments that are too large, or that the real one lacks, and can choose the wrong order.", "r²SCAN's large moments on V made several metals' volumes over 5% too large in our tests."], "values": {"plasma_frequency_eV": 3.32, "rms_fermi_velocity_1e5_m_per_s": 2.71, "resistivity_times_mean_free_path_1e-16_ohm_m2": 13.2, "lowest_plasma_frequency_eV": 3.1, "highest_plasma_frequency_eV": 3.67, "resistivity_times_mean_free_path_along_best_axis_1e-16_ohm_m2": 11.3, "resistivity_times_mean_free_path_along_worst_axis_1e-16_ohm_m2": 14.8}, "structure": {"cell": {"a": 9.353, "b": 4.263, "c": 5.334, "beta": 125.56}, "sites": [["Ti", "2a", 0, 0, 0], ["V", "2c", 0, 0, 0.5], ["V", "4i", 0.3332, 0, 0.6575], ["V", "4i", 0.3332, 0, 0.16]], "relaxed_in": "r²SCAN", "starting_structure": "a calculated one from the Alexandria database"}, "ground_state": {"method": "r²SCAN", "program": "dft", "energy_above_hull_meV_per_atom": 11, "magnetic_order": "antiferromagnetic"}, "notes_on_the_results": {"notes": ["The plasma frequency is 3.67 eV at 17° from the normal to the bc plane, 3.17 at 17° from c and 3.10 along b, with a root mean square of 3.32. On their own k-mesh, these sums have 0.83 states per eV and atom at the Fermi level.", "The resistivity times λ is 11.3 × 10⁻¹⁶ Ω m² at 17° from the normal to the bc plane, 14.0 at 17° from c and 14.8 along b, with a harmonic mean of 13.2."]}, "run_times": {"this_property": ["r²SCAN single point with band energies, 25 runs (12 atoms, 576 k-points, spin-polarised): from 58 s to 2.7 min (both of those: bands at 572 k-points) on 16 vCPUs (Intel Xeon), summing to 35 min.", "BoltzTraP2, band interpolation and Boltzmann transport, 4 runs (12 atoms, 20 bands): from 5 s (146 irreducible k-points) to 37 s (2,678 irreducible k-points) on 4 vCPUs (AMD EPYC), summing to 60 s.", "BoltzTraP2, band interpolation and Boltzmann transport (12 atoms, 20 bands, 6,860 irreducible k-points): 1.9 min on 32 vCPUs (AMD EPYC).", "Together these used 10 vCPU-hours."]}}